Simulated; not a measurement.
{"formula": "K", "space_group": "Im-3m", "property": "sound speeds, the Debye temperature, and rough estimates of the thermal conductivity", "method": {"name": "Christoffel's equation for sound, starting from the crystal as relaxed in MS2", "program": "VASP 6.6.1", "run_in": "MS2", "by_quantity": ["Debye temperature, longitudinal speed of sound, transverse speed of sound: MS2, from the elastic constants"], "in_general": "The elastic constants, from strained cells in the ground state's own method, give the speeds and the Debye temperature. Cahill's model gives the conductivity of a glass, and Slack's formula a rough one for the crystal, with no scattering calculated and the anharmonicity guessed from Poisson's ratio. In our test on 51 measured crystals, with r²SCAN's elastic constants, Slack's was typically off by a factor of 2.6, either way. The ground state's own program gives the stresses. Our own scripts fit the elastic constants to them, and apply the published formulas."}, "structure": {"cell": {"a": 5.292}, "sites": [["K", "2a", 0, 0, 0]], "relaxed_in": "MS2", "starting_structure": "a measured one from the Crystallography Open Database"}, "values": {"longitudinal_sound_speed_of_a_polycrystal_in_km/s": 2.46, "shear_sound_speed_of_a_polycrystal_in_km/s": 1.22, "Debye_mean_of_the_sound_speeds_in_km/s": 1.27, "highest_sound_speed_in_any_direction_in_km/s": 2.89, "lowest_sound_speed_in_any_direction_in_km/s": 0.64, "acoustic_impedance_of_a_polycrystal_in_MRayl": 2.2, "Debye_temperature_from_the_elastic_constants_in_K": 90, "least_lattice_thermal_conductivity_at_300_K_by_Cahill's_model_in_W/(m_K)": 0.15, "lattice_thermal_conductivity_at_300_K_by_Slack's_formula_in_W/(m_K)": null}, "notes_on_the_results": {"notes": ["Sound, from the elastic constants by VASP's MS2: in a polycrystal 2.46 km/s lengthwise and 1.22 in shear, from a bulk modulus of 3.6 GPa, a shear modulus of 1.3 GPa and a density of 0.88 g/cm³. Its acoustic impedance is 2.2 MRayl.", "The three waves' speeds in km/s are 2.16, 1.79 and 1.79 along a. Over all directions they range from 0.64 to 2.89.", "Debye temperature: 90 K, from a mean speed of 1.27 km/s, which is over the single crystal's directions and weights the slowest waves most.", "Cahill's model gives 0.15 W/(m K) at 300 K for the conductivity that its lattice would have as a glass, which is roughly the least that it could have.", "In MS2 it is a metal, whose electrons carry and scatter heat, so Slack's estimate is left out."]}, "run_times": {"this_calculation": ["The learned potential PET-OMat, finite-difference Hessian to precondition DFT's relaxation, 2 runs (1 atom): 1 s each on 4 vCPUs (AMD EPYC).", "VASP, MS2 relaxation in a fixed cell for the elastic constants, 2 runs (1 atom, 18×18×18 k-mesh, 1 step): 5.0 to 5.5 min each on 4 vCPUs.", "Together these used 42 vCPU-minutes."]}}